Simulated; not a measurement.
{"formula": "CaIn4SnS8", "space_group": "R3m", "property": "lattice thermal conductivity", "of": {"temperature_K": 300}, "method": {"name": "the phonons' Boltzmann equation with three-phonon, four-phonon and isotope scattering but none by electrons, and wave-like tunnelling between branches, on forces from r²SCAN+rVV10", "program": "The DFT code, phono3py 4.13 and FourPhonon 1.3, with our own scripts for the force constants", "known_error": "In our tests near 300 K, some in PBEsol, crystals that were too anharmonic for this method or had imaginary modes came out at 0.3 to 4 times the measured value."}, "notes": ["The crystal is taken as perfectly ordered, and any mixing of its elements on one kind of site, as in a solid solution, would usually lower the conductivity, and greatly if their masses differ widely.", "An element's sites are numbered in the order in which the structure lists them.", "The supercells' electrons are smeared by 0.2 eV, which weakens any anomaly that comes from the Fermi surface.", "Wavevectors q are in the reciprocal axes of the conventional cell.", "The values leave out spin–orbit coupling."], "caution": "Some of these results are doubtful; see the notes after them.", "values": {"conductivity_W_per_m_K": null}, "structure": {"cell": {"a": 7.86, "c": 19.383}, "sites": [["Ca", "3a", 0, 0, 0], ["In", "3a", 0, 0, 0.2425], ["In", "9b", 0.1698, 0.8302, 0.4569], ["Sn", "3a", 0, 0, 0.6286], ["S", "3a", 0, 0, 0.3799], ["S", "3a", 0, 0, 0.8626], ["S", "9b", 0.1537, 0.8463, 0.717], ["S", "9b", 0.1734, 0.8266, 0.1984]], "relaxed_in": "r²SCAN+rVV10", "starting_structure": "a calculated one from the Alexandria database"}, "ground_state": {"method": "r²SCAN+rVV10", "program": "dft", "energy_above_hull_meV_per_atom": 105, "magnetic_order": "none"}, "notes_on_the_results": {"notes": ["The conductivity isn't settled, since at 300 K the calculated widths of its phonons are on average 9.1% of their frequencies, and we trust this perturbation theory only up to 8%. The fitted force constants give no imaginary phonon.", "The solution itself came to 0.71 W/(m K), as a mean over directions. That and the figures below may be far off, and count as no values. In our tests, crystals that were too anharmonic mostly came out at 0.4 to 0.9 times their measured conductivities, but CuI at 4 times. The force constants were fitted to the forces in 100 randomly displaced supercells, without the long-range forces of Born charges, which need a gap.", "By direction, the solution came to 0.73 W/(m K) in the plane of a and b, and 0.67 along c.", "In r²SCAN+rVV10 the crystal has no gap, or one of under 0.1 eV. Heat that electrons carry, which is most of a good metal's, is left out, and so is their scattering of phonons. In our test, InAs, InSb and black phosphorus, whose calculated gaps are under 0.1 eV, came within 13% of their measured conductivities. Cu, TiC and θ-TaN came within 15% of the lattice's part in published calculations that have that scattering, but W was 4 times as high. Al was about 2 to 3.5 times as high as published even without it. TiN, HfN, TaC and NbC, which were checked for their high values, were 4 to 9 times as high as published lattice parts.", "The heat capacity is 1.56 MJ/(m³ K). In displacements as large as classical thermal motion's, the cubic forces are 22% of the harmonic ones. The strongest bonds set that figure, which says little of a loosely held atom. Over all the modes, most of which carry little heat, the phonons' widths are on average 9.1% of their frequencies. Four-phonon collisions make 13% of the scattering of those that carry the heat.", "Half of the heat is carried by phonons below 24 cm⁻¹, and nine tenths below 108, in a spectrum that reaches 368. Half is carried by free paths of over 6.9 nm, in modes that hold 0.66% of the heat capacity. Half is carried by phonons that are faster than 1.7 km/s, and half by those that live longer than 4.2 ps. These medians follow whichever modes still carry the heat, so more scattering can raise them.", "By frequency, in steps of 20 cm⁻¹ from zero, the shares of the heat are 33, 31, 10, 8, 8, 3, 2 and 2%, with 4% above 160. By branch, counted from the lowest at each wavevector, the first 6 carry 18, 33, 15, 3, 3 and 5%, and the other 36 together 24%.", "These are the 8 modes with the largest shares of the heat on this mesh of 729 wavevectors, each with its number of equivalent wavevectors, its frequency, speed and lifetime, and their joint share: branch 3 at q = (1/9, 0, 0), ×6, 24 cm⁻¹, 4.3 km/s, 11 ps, 8.9%; branch 2 at q = (1/9, 0, 0), ×6, 10 cm⁻¹, 2.0 km/s, 49 ps, 8.0%; branch 2 at q = (0, 1/9, 1/3), ×6, 16 cm⁻¹, 2.0 km/s, 26 ps, 3.9%; branch 3 at q = (0, 0, 1/3), ×2, 24 cm⁻¹, 3.8 km/s, 12 ps, 3.0%; branch 2 at q = (1/9, 1/9, 1/3), ×12, 20 cm⁻¹, 2.2 km/s, 9.4 ps, 2.8%; branch 1 at q = (0, 1/9, 1/3), ×6, 14 cm⁻¹, 1.9 km/s, 18 ps, 2.4%; branch 1 at q = (1/9, 0, 0), ×6, 7 cm⁻¹, 1.7 km/s, 21 ps, 2.3%; branch 2 at q = (1/9, 0, 1/3), ×6, 14 cm⁻¹, 1.9 km/s, 17 ps, 2.3%. The modes nearest Γ also stand for the longer waves that the mesh misses, so their shares, and those of the lowest frequencies, depend on the mesh.", "It would be 9% higher without four-phonon scattering, the same with one isotope of each element, and 1% lower by relaxation times, which treat every collision as resisting the flow. Tunnelling between modes gives 42% of it, or 0.30 W/(m K), which is left out of the shares of the heat above. Our own correction for the longest sound waves, which phono3py's mesh samples poorly, gives 8% of the conductivity. In grains of 100 nm, whose walls scatter every phonon, it is 0.64 W/(m K), or 90% as much. That includes 0.30 W/(m K) of tunnelling, which was calculated again with the walls' scattering added to the modes' widths. Of the heat in those grains, tunnelling aside, half is carried below 30 cm⁻¹ and nine tenths below 121, and the lowest three branches carry 59%. With tunnelling, the conductivity within such a grain is 0.66 W/(m K) along a, 0.66 along b and 0.60 along c. Tunnelling isn't calculated again for the mean values without four-phonon scattering and with one isotope of each element, but is held at 0.30 W/(m K).", "By the fitted force constants, the lowest optical mode at Γ is 45 cm⁻¹, with 57% of its kinetic energy on In (56% on In2), 29% on Sn and 15% on S; and the lowest mode of the waves that double the cell, at q = (0, 1/2, 1), is 12 cm⁻¹, with 37% of its kinetic energy on S (18% on S3 and 16% on S4), 30% on Sn and 28% on In (28% on In2). Under 40 cm⁻¹ the fit can be off by tens of cm⁻¹, and can hide a weak instability. A mode can be low because its atoms are heavy, so these shares needn't show which atom is held most loosely.", "At 300 K its phonons are strongly damped. Heat then also shifts their frequencies, which is left out, and can change the value by a third or more.", "In its harmonic spectrum, by frozen waves, a mode at Γ or on the zone's boundary is too soft, beside the calculation's noise, to be sure of its frequency or that it's real.", "The remaining notes are on the crystal's structure and ground state.", "The ground state's Fermi level lies about 1.6 eV above a gap of about 0.4 eV, with 2 electrons between them for every 14 atoms."]}, "run_times": {"this_property": ["Drawing of randomly displaced supercells: 1 s on 4 vCPUs (AMD EPYC).", "r²SCAN+rVV10 single point, 104 runs: from 14 s (56 atoms, 16 k-points) to 86 s (70 atoms, 16 k-points) on 16 vCPUs, summing to 53 min.", "phono3py and FourPhonon, phonon Boltzmann transport with three-phonon scattering and randomly sampled four-phonon processes, after a fit of force constants to given forces (14 atoms, 729 three-phonon q-points): 6.0 min on 16 vCPUs (AMD EPYC).", "Together these used 16 vCPU-hours."]}}